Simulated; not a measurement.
{"formula": "CdTe", "space_group": "P6_3mc", "property": "lattice thermal conductivity", "of": {"temperature_K": 600}, "method": {"name": "the phonons' Boltzmann equation with three-phonon, four-phonon and isotope scattering, and wave-like tunnelling between branches, on forces from r²SCAN+rVV10", "program": "The DFT code, phono3py 4.13 and FourPhonon 1.3, with our own scripts for the force constants", "known_error": "In our tests near 300 K, some in PBEsol, crystals that were too anharmonic for this method or had imaginary modes came out at 0.3 to 4 times the measured value."}, "notes": ["Wavevectors q are in the reciprocal axes of the conventional cell.", "The values leave out spin–orbit coupling.", "The remaining notes are on the crystal's structure and ground state.", "The gap in r²SCAN+rVV10 is typically 20 to 30% too narrow, by our tests.", "With spin–orbit coupling a gap in r²SCAN+rVV10 is usually too narrow, so it needn't be nearer the real one than the gap without."], "caution": "Some of these results are doubtful; see the notes after them.", "values": {"conductivity_W_per_m_K": null}, "structure": {"cell": {"a": 4.605, "c": 7.55}, "sites": [["Cd", "2b", "1/3", "2/3", 0], ["Te", "2b", "1/3", "2/3", 0.3742]], "relaxed_in": "r²SCAN+rVV10", "starting_structure": "a calculated one from the Materials Project"}, "ground_state": {"method": "r²SCAN+rVV10", "program": "dft", "energy_above_hull_meV_per_atom": 0, "magnetic_order": "none"}, "notes_on_the_results": {"notes": ["The conductivity isn't settled, since in displacements as large as thermal motion's at 600 K the cubic forces are 34.8% of the harmonic ones, and we trust force constants of the lattice at rest only up to 30%. Its phonons' widths are on average 7.7% of their frequencies. The fitted force constants give no imaginary phonon.", "The solution itself came to 1.52 W/(m K), as a mean over directions. That and the figures below may be far off, and count as no values. In our tests, crystals that were too anharmonic mostly came out at 0.4 to 0.9 times their measured conductivities, but CuI at 4 times. The force constants were fitted to the forces in 108 randomly displaced supercells, with Born charges found by perturbation theory with r²SCAN.", "By direction, the solution came to 1.48 W/(m K) in the plane of a and b, and 1.59 along c.", "The heat capacity is 1.19 MJ/(m³ K). In displacements as large as classical thermal motion's, the cubic forces are 35% of the harmonic ones. The strongest bonds set that figure, which says little of a loosely held atom. Over all the modes, most of which carry little heat, the phonons' widths are on average 7.7% of their frequencies, and would be 4.3% without four-phonon scattering. Four-phonon collisions make 48% of the scattering of those that carry the heat.", "Half of the heat is carried by phonons below 25 cm⁻¹, and nine tenths below 76, in a spectrum that reaches 166. Half is carried by free paths of over 30 nm, in modes that hold 1.3% of the heat capacity. Half is carried by phonons that are faster than 1.4 km/s, and half by those that live longer than 14 ps. These medians follow whichever modes still carry the heat, so more scattering can raise them.", "By frequency, in steps of 10 cm⁻¹ from zero, the shares of the heat are 13, 28, 17, 14, 9, 6, 2, 2, 3 and 3%, with 3% above 100. By branch, counted from the lowest at each wavevector, the first 6 carry 25, 29, 13, 5, 23 and 3%, and the other 6 together 2%.", "These are the 8 modes with the largest shares of the heat on this mesh of 3,971 wavevectors, each with its number of equivalent wavevectors, its frequency, speed and lifetime, and their joint share: branch 3 at q = (1/19, 0, 0), ×6, 14 cm⁻¹, 3.2 km/s, 79 ps, 4.6%; branch 2 at q = (1/19, 0, 1/11), ×12, 10 cm⁻¹, 1.8 km/s, 130 ps, 4.2%; branch 2 at q = (1/19, 0, 0), ×6, 6 cm⁻¹, 1.4 km/s, 220 ps, 2.5%; branch 1 at q = (1/19, 0, 0), ×6, 6 cm⁻¹, 1.4 km/s, 200 ps, 2.2%; branch 1 at q = (1/19, 0, 1/11), ×12, 8 cm⁻¹, 1.3 km/s, 120 ps, 2.1%; branch 3 at q = (1/19, 0, 1/11), ×12, 19 cm⁻¹, 3.1 km/s, 22 ps, 2.1%; branch 5 at q = (2/19, 1/19, 2/11), ×24, 44 cm⁻¹, 2.9 km/s, 13 ps, 1.5%; branch 2 at q = (1/19, 0, 2/11), ×12, 15 cm⁻¹, 1.7 km/s, 65 ps, 1.4%. The modes nearest Γ also stand for the longer waves that the mesh misses, so their shares, and those of the lowest frequencies, depend on the mesh. The four-phonon rates are sampled at random, so the lifetime and share of a mode that is scattered mostly that way can be far off.", "It would be 141% higher without four-phonon scattering, the same with one isotope of each element, and 1% lower by relaxation times, which treat every collision as resisting the flow. The rise without four-phonon scattering is more than those collisions' share suggests, partly since it rests on modes with little other scattering, which are sampled coarsely. Tunnelling between modes gives 6% of it, or 0.09 W/(m K), which is left out of the shares of the heat above. Tunnelling isn't calculated again for any figure in grains, with one isotope or without four-phonon scattering. Our own correction for the longest sound waves, which phono3py's mesh samples poorly, gives 8% of the conductivity. In grains of 100 nm, whose walls scatter every phonon, it is 1.07 W/(m K), or 70% as much.", "At 600 K its phonons are strongly damped. Heat then also shifts their frequencies, which is left out, and can change the value by a third or more.", "A separate calculation of its harmonic spectrum, by frozen waves, found no imaginary mode at its own wavevectors."]}, "run_times": {"this_property": ["Drawing of randomly displaced supercells: 1 s on 4 vCPUs (AMD EPYC).", "r²SCAN+rVV10 single point, 54 runs: from 9 s (28 atoms, 8 k-points) to 24 s (32 atoms, 18 k-points) on 16 vCPUs (AMD EPYC), summing to 12 min.", "r²SCAN+rVV10 single point, 58 runs: from 12 s (16 atoms, 2×2×2 k-mesh) to 30 s (24 atoms, 2×2×2 k-mesh) on 4 vCPUs (AMD EPYC), summing to 20 min.", "r²SCAN DFPT permittivity and Born charges with their ground state (4 atoms, 196 k-points, 600-point k-mesh for the density and further k-points of its own for the field's response): 92 s on 4 vCPUs (AMD EPYC).", "phono3py and FourPhonon, phonon Boltzmann transport with three-phonon scattering and randomly sampled four-phonon processes, after a fit of force constants to given forces (4 atoms, 3,971 three-phonon q-points): 3.3 min on 16 vCPUs (Intel Xeon).", "Together these used 5.5 vCPU-hours."]}}